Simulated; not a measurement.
{"step": "NiCp(NO)* → Ni(NO)* + (Cp)*", "abbreviations": {"Cp": "cyclopentadienyl, C5H5"}, "face": "NiAl(100)", "about": "Part of a network of reactions for the thermal atomic layer deposition of NiAl on itself. The slab was cut from the crystal at rev-vdW-DF2's lattice (a = 2.881 Å), and is 8.6 Å thick, with its lowest 57% of atoms held and Al outermost. In rev-vdW-DF2 its surface energy is 26% above that of the lowest face that was tried, (110), at chemical potentials midway between those of the film's equilibria with its two neighbouring solids. In rev-vdW-DF2's tests of this slab with Cl, CO and an adatom, a finer k-mesh than the energies' moved an energy of adsorption by up to 0.02 eV (1.4%), a wider cell (where the site was the same) by 0.007 eV (0.4%), and more held layers by 0.03 eV (1.9%), where the percentages are of those energies' mean size.", "method": "Plane-wave PAW DFT in our DFT code. rev-vdW-DF2 made the structures and vibrations, from starts that learned potentials proposed, and r²SCAN+rVV10, optB88-vdW and RPBE are single points on those structures. optB88-vdW is close kin to rev-vdW-DF2, so their agreement shows little, and RPBE has no dispersion, so it binds large fragments too weakly. A star marks what is adsorbed. Each fragment is alone in its cell on a clean face, where a film that grows is crowded and rough. Energies are electronic, with no zero-point energy unless they say so. The slab is Al48Ni36, with its lowest 48 atoms held, in a cell of 1.00 nm² by 25 Å, with a dipole correction. Its k-mesh is 2×2 shifted for structures and 3×3 shifted for energies, which are extrapolated from a Gaussian smearing of 0.2 eV. Each energy had a search for lower electronic states. rev-vdW-DF2's also tested for a magnet, and the other methods have spin only where it found one. Wavenumbers are with the slab held still, so by the reduced mass the stretch of a bond to one of its atoms is too low, by up to about half where that atom is much the lighter. Reactants and products are each at their lowest found, and apart, from runs that aren't among those timed here. For a metal complex that any cycle doses, a whole silane, H2, O2, O3 and N2O, that is only among the forms in which it lands from the gas. Free molecules and solids were relaxed in rev-vdW-DF2 too, in cells and meshes of their own, and each method has one cutoff for them and the slab. Atoms count as bonded within 1.22 times the sum of their covalent radii plus 0.1 Å, and hollows of different stacking aren't told apart.", "search": "The learned potential PET-MAD began 32 scans, and refined the lowest, which it also tried at 24 other places. Another learned potential climbed from 32 copies of the lowest tops. DFT tried 3 of the lowest paths, and a lower one may exist. Moves between sites and conformers are taken to be faster than the step. One calculator jumped between all these structures, which is the likely cause of any warning on its trajectory's energy.", "known_errors": ["Against 15 barriers of small molecules on Ru, Rh, Ir and NiAl, derived from measurements (three are those of functionals that match molecular beams, one of them RPBE), the mean absolute error was 0.41 eV (46% of the mean size) in rev-vdW-DF2, 0.50 (55%) in r²SCAN+rVV10, 0.35 (39%) in optB88-vdW and 0.16 (18%) in RPBE. On average rev-vdW-DF2 put the 7 from the gas 0.56 eV (77%) too low, the 5 splittings on the surface 0.29 eV (31%) too low and the 3 recombinations 0.28 eV (22%) too high. In rev-vdW-DF2, 29 differences between them of over 0.2 eV (0.87 on average) were 58% off, and 86% had the right sign. So rev-vdW-DF2 missed our pass mark (0.2 eV and 25%, with differences under 50% off and 85% right in sign). RPBE met it. Trends between faces are barely tested. No measured case had a halogen, a precursor or a large ligand, or was on Mo or a silicide.", "In all 26 whole reactions that were checked against tabulated enthalpies (of metal halides, carbonyls and RuO₄), all four methods put the way from the gaseous precursor to the film too far uphill, by a mean 1.6 to 1.9 eV a molecule (47% to 57% of the mean size). Their spread doesn't show this error, and how it's shared among the steps is unknown.", "A random 162 steps were searched again on PET-MAD alone, about three times as hard and from another seed. In rev-vdW-DF2 its top was over 0.1 eV lower (about 14% of a typical barrier) in 24, and that much higher in 11. Only 10 of the lower ones were converged saddles that lead to the products, and those were at most 0.5 eV lower.", "As a test of the program alone, VASP made r²SCAN+rVV10 single points on the same structures for 1099 steps of smaller fragments without spin. Its barriers differed from our DFT code's by a mean 0.004 eV (0.6% of their mean size), and by at most 0.03."], "outcome": "On the lowest proposed path DFT found no saddle, and its products relaxed straight back to the reactants. The path may rise further, so the barrier is a lower bound for it. The top is no stationary point: DFT relaxed it with its reacting coordinates held where PET-MAD's path was highest, and with springs on any other bond within the adsorbate that was about to part.", "top_above_the_reactants_eV": {"rev-vdW-DF2": 0.28, "r²SCAN+rVV10": 0.43, "optB88-vdW": 0.21, "RPBE": 0.21, "range": "0.22 eV, 78% of their mean size (0.22 eV without RPBE)"}, "top_above_the_free_molecule_eV": {"rev-vdW-DF2": -3.54, "r²SCAN+rVV10": -3.77, "optB88-vdW": -3.83, "RPBE": -1.9, "range": "1.93 eV, 59% of their mean size (0.29 eV without RPBE)", "signs": "agree"}, "reaction_energy_eV": {"rev-vdW-DF2": -0.33, "r²SCAN+rVV10": -0.15, "optB88-vdW": -0.25, "RPBE": -0.78, "range": "0.63 eV, 167% of their mean size (0.18 eV without RPBE)", "signs": "agree"}, "rates": {"about": "By transition-state theory, at kT/h over the highest in free energy of the top and the two sides, with no tunnelling, diffusion or count of equivalent paths. Where two fragments meet, a constant is per site, and is to be multiplied by both coverages. The adsorbate's atoms vibrate harmonically on a rigid slab, with imaginary modes and those under 50 cm⁻¹ raised to that, which understates the entropy of what is loosely bound.", "°C": [200, 300, 400], "forward": {"rev-vdW-DF2_zero_point_change_to_the_top_eV": -0.01, "rev-vdW-DF2_prefactor_over_the_top_at_300_°C_per_s": "5.9e+12", "log10_rate_constant_per_s": {"rev-vdW-DF2": [9.8, 10.3, 10.7], "r²SCAN+rVV10": [8.2, 9.0, 9.6], "optB88-vdW": [10.6, 11.0, 11.3], "RPBE": [10.6, 11.0, 11.3], "range": [2.4, 2.0, 1.7], "range_without_RPBE": [2.4, 2.0, 1.7]}}, "backward": {"rev-vdW-DF2_zero_point_change_to_the_top_eV": -0.06, "rev-vdW-DF2_prefactor_over_the_top_at_300_°C_per_s": "5.9e+11", "log10_rate_constant_per_s": {"rev-vdW-DF2": [5.8, 6.8, 7.6], "r²SCAN+rVV10": [6.1, 7.1, 7.8], "optB88-vdW": [7.5, 8.2, 8.8], "RPBE": [1.8, 3.6, 4.8], "range": [5.7, 4.6, 4.0], "range_without_RPBE": [1.7, 1.4, 1.2]}}, "from_the_gas": {"about": "Of an ideal gas that is trapped at every collision, and then either leaves or takes this step, on 15 sites a nm².", "collisions_per_site_and_s_at_10_Pa": [6500.0, 5900.0, 5500.0], "log10_chance_per_collision": {"rev-vdW-DF2": [0.0, 0.0, 0.0], "r²SCAN+rVV10": [0.0, 0.0, 0.0], "optB88-vdW": [0.0, 0.0, 0.0], "RPBE": [0.0, 0.0, 0.0], "range": [0.0, 0.0, 0.0], "range_without_RPBE": [0.0, 0.0, 0.0]}}}, "in_rev-vdW-DF2": {"apart": {"NiCp(NO)*": "Ni to 3 Al; C to 1 Al (×3); N to 1 Al; O to 1 Al", "Ni(NO)*": "Ni to 4 Al and 1 Ni", "(Cp)*": "C to 1 Al (×5)"}, "along_the_path": {"before": {"eV_against_the_top_on_the_structures_mesh": -0.29, "parting_Ni1–C10_Å": 2.17, "bonded": "Ni to 3 Al; C to 1 Al (×5); N to 1 Al; O to 1 Al"}, "top": {"eV_against_the_top_on_the_structures_mesh": 0.0, "parting_Ni1–C10_Å": 2.78, "bonded": "Ni to 2 Al; C to 1 Al (×3); N to 1 Al; O to 1 Al"}}, "at_the_top": {"bonds_to_the_slab_Å": {"Ni1–Al(s)": [2.28, 2.4], "C4–Al(s)": [2.09], "C6–Al(s)": [2.02], "C8–Al(s)": [2.07], "N12–Al(s)": [1.91], "O13–Al(s)": [1.82]}, "own_bonds_Å": {"C2–C4": 1.46, "C4–C6": 1.56, "C6–C8": 1.57, "C2–C10": 1.38, "C8–C10": 1.48, "Ni1–N12": 1.78, "N12–O13": 1.44}, "bader_charge_e": -4.02, "bader_charges_e": {"Ni1": -0.49, "C2": -0.08, "C4": -0.54, "C6": -0.6, "C8": -0.56, "C10": -0.14, "N12": -0.8, "O13": -0.92}, "work_function_eV": {"clean": 4.22, "with_it": 4.33}, "largest_move_of_a_slab_atom_Å": 0.14, "wavenumbers_cm-1": "50 86 124 128 162 179 191 209 214 318 375 410 479 551 561 646 671 716 759 768 806 829 889 902 960 974 995 1010 1064 1136 1204 1222 1317 1459 2922 2940 2952 2962 3066", "structure_Å": "Ni1 0.00 0.00 1.66; C2 -2.39 -1.89 2.56; H3 -1.48 -2.38 2.93; C4 -3.54 -2.60 2.00; H5 -3.82 -3.52 2.54; C6 -4.66 -1.52 1.88; H7 -5.38 -1.62 2.71; C8 -3.91 -0.15 1.99; H9 -4.43 0.58 2.64; C10 -2.59 -0.52 2.54; H11 -1.89 0.19 3.01; N12 1.68 -0.58 1.64; O13 1.35 -1.98 1.78; Al(s) -1.45 -0.82 -0.06; Al(s) 0.05 1.57 0.01; Al(s) -3.04 -3.23 0.07; Al(s) -5.49 -1.70 0.04; Al(s) -3.88 0.69 0.10; Al(s) 2.52 -0.06 0.01; Al(s) 1.00 -2.49 0.07"}}, "doubts": ["Some of these results are doubtful; see the notes after them."], "notes_on_the_results": {"doubts": ["NiCp(NO)* has a ring that lies on the slab, and holds its Ni by only one carbon, so it's well on the way to splitting.", "On PET-MAD the molecule broke as it landed in 32 of 112 tries, so it probably also has a faster way to split than this one."]}, "run_times": ["a search for a fragment's poses with the learned potential PET-MAD (97 atoms): 1,179 s on 16 vCPUs (Intel Xeon).", "a search for a step's saddles with the learned potential PET-MAD (97 atoms): 639 s on 16 vCPUs (Intel Xeon).", "rev-vdW-DF2 search for a saddle and its ends in our DFT code, with the learned potential PET-MAD choosing the steps, 2 runs (97 atoms): 1,029 to 1,189 s each on 16 vCPUs (AMD EPYC, Intel Xeon).", "rev-vdW-DF2 relaxation of a slab in our DFT code (84 atoms): 53 s on 16 vCPUs (Intel Xeon).", "rev-vdW-DF2 single point on a slab in our DFT code, with a search for lower electronic states, 3 runs (84 to 97 atoms): 25 to 729 s each on 16 vCPUs (AMD EPYC, Intel Xeon).", "r²SCAN+rVV10 single point on a slab in our DFT code, with a search for lower electronic states, 2 runs (84 to 97 atoms): 90 to 214 s each on 16 vCPUs (AMD EPYC, Intel Xeon).", "optB88-vdW single point on a slab in our DFT code, with a search for lower electronic states, 2 runs (84 to 97 atoms): 37 to 45 s each on 16 vCPUs (AMD EPYC).", "RPBE single point on a slab in our DFT code, with a search for lower electronic states, 2 runs (84 to 97 atoms): 36 to 58 s each on 16 vCPUs (Intel Xeon).", "searches for saddles and their ends with a learned potential, and not DFT (97 atoms): 31 s on one shared H100.", "rev-vdW-DF2 force constants of an adsorbate by finite differences in our DFT code, 3 runs (97 atoms): 295 to 840 s each on 16 vCPUs (AMD EPYC, Intel Xeon)."]}